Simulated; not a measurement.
{"formula": "PbBi2Nb2O9", "space_group": "I4/mmm", "property": "Bader charges", "method": {"name": "r²SCAN, with Bader's analysis of the density", "program": "our DFT code", "known_error": "In our tests on over 100 crystals, our DFT code's and VASP's mean charges of an element differed by 0.01 e in the median, and by about 0.3 e at most, in perchlorates, where our DFT code's match a calculation with all the electrons."}, "notes": ["Sites are numbered by element in the order of the structure's list, and are given only where an element's atoms differ by 0.05 e or more.", "A Bader charge is not an oxidation state: in a salt it's usually smaller, and in an alloy it also counts how the atoms share the space.", "Our own script averages the atoms' charges, and gives any maximum of the density on a bond between two like atoms of a non-metal or metalloid to those atoms.", "The values leave out spin–orbit coupling.", "The remaining notes are on the crystal's structure and ground state.", "A real form can lie above another if it is made at high pressure or temperature. DFT can also misrank two forms, as r²SCAN puts rutile above anatase, and hcp Co above bcc.", "The gap in r²SCAN is typically 20 to 30% too narrow, by our tests."], "values": {"mean_charges_e": {"Pb": 1.47, "Bi": 1.99, "Nb": 2.88, "O": -1.25}, "charges_of_unlike_sites_e": {"O1": -1.33, "O2": -1.21, "O3": -1.21, "O4": -1.26}, "mean_basin_volumes_Å3": {"Pb": 18.5, "Bi": 18.9, "Nb": 8.8, "O": 12.8}}, "structure": {"cell": {"a": 3.917, "c": 24.678}, "sites": [["Pb", "2a", 0, 0, 0], ["Bi", "4e", 0, 0, 0.2007], ["Nb", "4e", 0, 0, 0.4119], ["O", "2b", 0, 0, 0.5], ["O", "4d", 0, 0.5, 0.25], ["O", "4e", 0, 0, 0.3363], ["O", "8g", 0, 0.5, 0.0803]], "relaxed_in": "r²SCAN", "starting_structure": "a calculated one from the Materials Project"}, "ground_state": {"method": "r²SCAN", "program": "our DFT code", "energy_above_hull_meV_per_atom": 29, "magnetic_order": "none"}, "notes_on_the_results": {"notes": ["The remaining notes are on the crystal's structure and ground state.", "Another structure of this formula, one from the Materials Project in space group Cmc2_1, lies 29 meV per atom below the crystal."]}, "run_times": {"this_property": ["Our DFT code, r²SCAN single point with Bader charges (14 atoms, 200 k-points): 17 s on 4 vCPUs (AMD EPYC)."]}}